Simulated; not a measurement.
{"formula": "Cu6FeGeS8", "space_group": "F-43m", "property": "magnetic ground state among collinear orders", "method": {"name": "r²SCAN", "program": "dft", "known_error": "On metals of V to Ni other than oxides and halides in our tests, it told rightly whether a magnet has a net moment or is an antiferromagnet in 82 of 96, made strong magnets' net moments 14% too large on average, and gave moments to 13 of 22 that have no magnetic order. Its competing phases and elements may have used any of our builds. Put on one zero, their energies agreed within 0.13 meV per atom in nine of ten, but about one magnetic run in fifty ended in another state."}, "notes": ["The moments are spins alone, and a site's is that within a sphere whose radius is about 0.4 of its atom's shortest bond.", "A label such as S2 counts that element's sites, in the structure's order.", "The polarisation is averaged over about 0.1 eV.", "Moments that are too large can reverse the polarisation's sign, as they do in iron.", "In our tests r²SCAN made most magnetic metals' net moments too large, a few by over half. A weak moment can be several times too large, and even a large one may not be real.", "Without a U, r²SCAN can turn an insulating sulfide or selenide with moments into a metal, as r²SCAN did GaV₄S₈ in our tests, though most such metals had no gap in HSE06 either."], "caution": "Some of these results are doubtful; see the notes after them.", "values": {"magnetic_order": "ferromagnetic", "kind_of_order_is_decided_in_this_method": true, "net_moment_μB_per_formula_unit": 2.09, "magnetisation_T": 0.085, "site_moments_μB": {"Cu": -0.16, "Fe": 3.23, "S2": -0.07}, "spin_polarisation_at_fermi_level_percent": 42, "list_of_orders": [{"order": "parallel spins", "energy_meV_per_magnetic_atom": 0}, {"order": "spins opposed in 1/4 of the Fe–Fe pairs at 7.39 Å", "energy_meV_per_magnetic_atom": 28}, {"order": "spins opposed in half of the Fe–Fe pairs at 7.39 Å", "energy_meV_per_magnetic_atom": 69}, {"order": "spins opposed in 2/3 of the Fe–Fe pairs at 7.39 Å", "energy_meV_per_magnetic_atom": 80}]}, "structure": {"cell": {"a": 10.447}, "sites": [["Cu", "24f", 0.2455, 0, 0], ["Fe", "4c", 0.25, 0.25, 0.25], ["Ge", "4d", 0.75, 0.75, 0.75], ["S", "16e", 0.1268, 0.1268, 0.1268], ["S", "16e", 0.6254, 0.6254, 0.6254]], "relaxed_in": "r²SCAN", "starting_structure": "a calculated one from the Materials Project"}, "ground_state": {"method": "r²SCAN", "program": "dft", "energy_above_hull_meV_per_atom": 6}, "notes_on_the_results": {"notes": ["By their coarse meshes of k-points, the list's energies can be several meV off.", "This is the lowest state found from nine collinear starts. The list's distances and energies, per Fe, are from rougher runs with fewer k-points, on the structure relaxed from parallel spins. With the two compared states relaxed and with the full k-points, the best other state lies 23 meV per Fe higher. The best other state turns over less often than the simplest orders do, as with two layers up and two down, or unevenly, as with one spin in four. Against parallel spins, the lowest of the simplest lies at +78 meV per Fe with the full k-points. The list leaves out the state without moments, which lies at +1189.", "The minority spin has a gap of 0.71 eV, with the Fermi level within 0.05 eV of its lower edge."]}}